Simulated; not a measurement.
{"formula": "Rb3Mg2PuCl9", "space_group": "P-3m1", "property": "effective masses", "method": {"name": "r²SCAN+rVV10 without spin–orbit coupling or phonons, as the bare bands' conductivity masses, averaged over each edge's carriers at 300 K", "program": "The DFT code and BoltzTraP2 26.3.1"}, "notes": ["A carrier's mass is the harmonic mean over directions.", "The distance to the next band is the least at one k-point, among the states within 0.1 eV of the edge.", "The masses are averaged over magnetic domains.", "A density-of-states mass is that of one band with both spins which would hold as many carriers.", "The moments are held in their order, which a real crystal may have lost at 300 K. Another order, even of nearly the same energy, can halve or double a heavy mass.", "Values are capped at 50 mₑ. A heavier mass is only rough, and the interpolation's noise can make it far too light.", "In reality an actinide's 5f bands are much changed by spin–orbit coupling and by correlation, which are left out, so the figures for any edge that is made of them are only a rough guide.", "The remaining notes are on the crystal's structure and ground state.", "A partly filled 5f shell has several states in r²SCAN, and a calculation can end in one that is up to 0.1 eV per atom above the lowest, with another gap and another ranking of the magnetic orders. In our tests, r²SCAN put plutonium's dihalides, Pu₂Cl₅ and Pu₂Br₅ 50 to 150 meV per atom below mixtures of the metal and the trihalide. That is doubtful, since a study of the phase diagram of Pu and PuCl₃ found no lower chloride (Los Alamos report LADC-5728).", "r²SCAN puts the filled 5f levels of plutonium too high and the empty ones too low, so the real gap may be much wider than r²SCAN's, as it was by 1.5 to 2 eV in our tests of three dioxides.", "With spin–orbit coupling a gap in r²SCAN+rVV10 is usually too narrow, so it needn't be nearer the real one than the gap without.", "r²SCAN+rVV10 can choose the wrong magnetic order, or give one to a crystal that really has none."], "caution": "Some of these results are doubtful; see the notes after them.", "values": {"electron_mass_mₑ": 0.38, "electron_masses_by_direction_mₑ": {"in the ab plane": 0.41, "along c": 0.34}, "electron_density_of_states_mass_mₑ": 0.24, "effective_density_of_conduction_states_at_300_K_per_cm3": 2.9e+18, "conduction_bottom_at": "Γ", "distance_to_the_next_conduction_band_of_its_spin_eV": 0.32, "distance_to_the_conduction_bottom_of_the_other_spin_eV": 0.17, "hole_mass_mₑ": 44, "hole_masses_by_direction_mₑ": {"in the ab plane": 32, "along c": "over 50"}, "hole_density_of_states_mass_mₑ": 11, "effective_density_of_valence_states_at_300_K_per_cm3": 9.5e+20, "valence_top_at": "Γ", "distance_to_the_next_valence_band_of_its_spin_eV": 0.0, "distance_to_the_valence_top_of_the_other_spin_eV": "over 3"}, "structure": {"cell": {"a": 7.263, "c": 9.049}, "sites": [["Rb", "1a", 0, 0, 0], ["Rb", "2d", "1/3", "2/3", 0.3202], ["Mg", "2d", "1/3", "2/3", 0.8471], ["Pu", "1b", 0, 0, 0.5], ["Cl", "3e", 0.5, 0, 0], ["Cl", "6i", 0.1755, 0.8245, 0.6858]], "relaxed_in": "r²SCAN+rVV10", "starting_structure": "a calculated one from the Alexandria database"}, "ground_state": {"method": "r²SCAN+rVV10", "program": "dft", "energy_above_hull_meV_per_atom": 46, "magnetic_order": "ferromagnetic", "kind_of_order_is_decided_in_this_method": false}, "notes_on_the_results": {"notes": ["Spin–orbit coupling, which is left out, takes much of r²SCAN+rVV10's gap, so the real masses may be far from these, and even several times lighter.", "Holes, whose edge lies at Γ: 32.2 mₑ in the ab plane and 160 along c, with a harmonic mean of 43.8. Their density-of-states mass, that of one band with both spins which would hold as many carriers as all their valleys do, is 11.2 mₑ. At the edge's own wavevector, the next band of its spin lies 0.05 eV lower. Among the states within 0.1 eV of the edge, that vertical distance falls to zero. The other spin's edge lies about 5.20 eV lower.", "The gap of these bands, 0.31 eV, is well under HSE06's, 1.41, so their edges may be other states than the real ones, or have other shapes.", "The remaining notes are on the crystal's structure and ground state.", "The ground state's moments on plutonium are the spins alone, without the orbital moments that spin–orbit coupling brings. The real moments on plutonium, and their order, may be quite different, or they may vanish.", "The magnetic order is undecided, since the lowest states are too close to rank with confidence.", "The gap depends on the order: in r²SCAN+rVV10 and on the same k-points, another state, with opposed spins and no net moment, has a gap that is 0.08 eV wider.", "A distortion to a lower symmetry shifts atoms by up to 0.01 Å, which is averaged out in the structure that is given."], "on_the_method": {"known_error": "We have no test on magnets or on bands as narrow as its holes', whose masses depend strongly on the functional, and whose real carriers often hop as small polarons."}}, "run_times": {"this_property": ["r²SCAN+rVV10 single point with band energies, 6 runs (15 atoms, 84 k-points, spin-polarised): from 1.9 min (bands at 42 k-points) to 3.0 min (bands at 80 k-points) on 16 vCPUs (Intel Xeon), summing to 14 min.", "BoltzTraP2, band interpolation and Boltzmann transport (15 atoms, 6 bands, 263 irreducible k-points): 20 s on 4 vCPUs (AMD EPYC).", "Together these used 3.8 vCPU-hours."]}}